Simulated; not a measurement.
{"material": "amorphous ZrO₂", "defect": "interstitial Br", "method": "These results are calculated by density functional theory, in the hybrid HSE06 unless a key names another functional. The film is modelled by 6 periodic cells, with no surface, which were chosen from 12 for a low energy and a wide gap. First the learned potential PET-MAD-S 1.6 quenched them from the melt at about 70 K/ps, with springs to keep hot anions from pairing. r²SCAN then aged each by keeping whichever of over 100 local disturbances lowered it, and r²SCAN+rVV10 relaxed it to zero stress. Plain r²SCAN then relaxed its atoms once more. Each site is a random hollow of a cell. The film only relaxes about the defect, and isn't melted or annealed with it, so an impurity that was there during growth may be bonded otherwise. The search can move the defect by a bond or more, and to another place at each charge. Our plane-wave PAW DFT code relaxed each charge at fixed volume and spin, first in r²SCAN (500 eV) from distorted starts and from the neighbouring charges' structures, and then in HSE06 (450 eV) from the best of those, at Γ. Spin–orbit coupling and zero-point motion are left out. Charged cells have Kumagai and Oba's correction, and vertical levels that of Gake et al., both in our own code, with the film's dielectric constants from perturbation theory in r²SCAN, at Γ in one to three of its cells.", "known_error": "In our tests, mostly on vacancies, H and main-group guests in oxides and nitrides, a site's thermodynamic level in HSE06 moved by 0.05 eV in VASP at the same structures (root mean square), by 0.2 in a cell four times as large, and by 0.2 with 60% more starts, which moved a mean of six sites by 0.1. Most hardly moved, and a few by 1 eV or more. Those starts moved HSE06's vertical levels by 0.4 eV, and formation energies in both HSE06 and r²SCAN by 0.2, apart from two sites in Si₃N₄. Where we compared them, HSE06's gaps of such cells lay from about 1.5 eV under measured ones (SiO₂ and AlN) to about 1 over (Nb₂O₅), so whether a level near an edge is in a real film's gap isn't settled.", "check_against_measurements": "In HSE06, eleven vertical levels in amorphous oxides were 0.9 eV from measured absorption, photoemission and detrapping energies (root mean square), which misses our bar of 0.6, though an absorption also has the attraction that these leave out. The error in a change was 1.2 eV, against 2.1 for predicting none. HSE06's thermodynamic levels in two silicate glasses failed against redox potentials in melts: under 80% of pairs were in order, and changes were worse than predicting none. A melt compensates each charge and these cells don't, and the errors follow the defect's charge, by about 1 eV for each unit.", "definitions": "A level is the Fermi level at which two relaxed charges are equal in energy, whatever barrier lies between them. A vertical level keeps the atoms of its first charge, and has no attraction between electron and hole. Each method's edges are its own highest filled and lowest empty levels of the same cell with nothing added. They can be tail states, and they and the film's own traps can lie on the miscoordinated atoms that a fast quench leaves. U is the level at which a charge gains an electron less that at which it loses one. It is given only at sites where every carrier is on or beside the defect, so its mean needn't be the difference of the mean levels. A carrier counts as spread if under about half of it lies in a sphere of 15 atoms' volume. So small a cell can't hold a shallow, hydrogen-like state. A state with no unpaired electron is spin-restricted. Each method has its own state of each charge, which is the lowest that it found, except that one with a spread carrier has to be 0.7 eV lower to count, and one with a carrier trapped elsewhere 0.5 eV. Charges that weren't tried can be lower, as the film itself can trap further carriers. A bond is any contact within 0.45 Å of the covalent radii's sum that no third atom bridges at over 80°. Formation energies have the Fermi level at the method's own valence edge, and exchange atoms with solid Br₂. They leave out what the glass itself gained, where undoing the defect shows a gain. An atom's spin or share is that in its Voronoi cell.", "charges_tried": ["+1", "0", "−1"], "site": "2 of 6", "place_angstrom": [0.31, 3.69, 5.05], "the_host_cells_atoms_by_number_of_bonds_in_r2scan": {"O": {"2": 3, "3": 43, "4": 26}, "Zr": {"5": 1, "6": 15, "7": 16, "8": 4}}, "structure_before_relaxing_made_from_the_r2scan_host": {"lattice_angstrom": [[10.861, 0.151, -0.11], [0.15, 10.76, 0.045], [-0.113, 0.045, 11.464]], "positions_angstrom": {"O1": [0.73, 4.31, 7.29], "O2": [6.19, 6.11, 2.67], "O3": [8.78, 1.59, 7.95], "O4": [4.35, 8.71, 2.46], "O5": [4.2, 3.57, 3.59], "O6": [9.13, 3.8, 9.23], "O7": [7.6, 9.47, 9.8], "O8": [1.07, 7.69, 3.89], "O9": [5.86, 8.81, 6.15], "O10": [7.68, 1.45, 10.52], "O11": [7.83, 4.8, 4.19], "O12": [6.76, 4.52, 10.33], "O13": [4.13, 9.44, 11.27], "O14": [4.54, 1.29, 11.32], "O15": [1.92, 7.58, 10.97], "O16": [0.41, 2.26, 9.18], "O17": [2.06, 2.89, 0.31], "O18": [6.11, 3.83, 1.19], "O19": [1.89, 5.22, 5.14], "O20": [6.24, 3.5, 5.52], "O21": [0.19, 0.56, 0.43], "O22": [4.6, 7.07, 7.99], "O23": [7.41, 7.14, 4.8], "O24": [0.77, 10.2, 3.79], "O25": [3.66, 10.44, 4.67], "O26": [0.07, 10.2, 6.84], "O27": [3.08, 10.4, 7.68], "O28": [3.69, 4.33, 6.91], "O29": [3.76, 1.9, 5.94], "O30": [10.2, -0.07, 9.42], "O31": [2.92, 2.02, 8.66], "O32": [1.68, 2.32, 4.25], "O33": [6.6, 6.89, 9.81], "O34": [0.8, 1.76, 6.66], "O35": [5.22, 6.02, 5.3], "O36": [10.17, 5.62, 4.28], "O37": [10.24, 1.79, 2.98], "O38": [8.07, 9.63, 7.39], "O39": [2.84, 6.3, 2.16], "O40": [9.06, 10.29, 1.9], "O41": [8.75, 6.04, 10.92], "O42": [6.71, 9.46, 3.83], "O43": [2.85, 5.44, 9.22], "O44": [2.15, 10.86, 10.16], "O45": [7.63, 2.49, 3.04], "O46": [9.8, 7.99, 6.16], "O47": [0.65, 5.04, 10.47], "O48": [8.58, 4.92, 1.79], "O49": [0.96, 8.74, 9.03], "O50": [7.55, 6.92, 7.42], "O51": [1.6, 6.89, 7.17], "O52": [6.26, 4.65, 7.89], "O53": [5.37, 1.07, 2.92], "O54": [9.03, 4.99, 6.86], "O55": [10.57, 6.73, 1.85], "O56": [10.1, 6.87, 8.51], "O57": [10.09, 3.06, 0.39], "O58": [6.09, 0.96, 6.67], "O59": [9.24, 8.35, 3.64], "O60": [0.41, 4.04, 2.4], "O61": [6.71, 10.44, 1.16], "O62": [7.72, 7.58, 1.28], "O63": [10.16, 8.82, 0.2], "O64": [8.83, 10.87, 4.72], "O65": [4.8, 6.33, 11.43], "O66": [9.67, 2.81, 5.3], "O67": [4.3, 3.73, 10.22], "O68": [3.55, 7.81, 4.91], "O69": [1.77, 8.99, 1.58], "O70": [2.76, 0.76, 2.15], "O71": [5.67, 1.89, 8.96], "O72": [5.43, 10.08, 8.53], "Zr73": [6.92, 5.76, 0.53], "Zr74": [5.48, 7.71, 4.08], "Zr75": [2.1, 3.29, 6.04], "Zr76": [3.45, 6.35, 6.39], "Zr77": [9.7, 1.86, 10.3], "Zr78": [2.2, 3.52, 9.95], "Zr79": [5.98, 2.73, 10.94], "Zr80": [10.01, 8.99, 7.95], "Zr81": [4.66, 10.47, 6.44], "Zr82": [8.51, 6.56, 3.11], "Zr83": [-0.11, 6.03, 6.3], "Zr84": [7.44, 0.43, 2.96], "Zr85": [0.94, 1.93, 1.68], "Zr86": [8.24, 5.58, 8.99], "Zr87": [4.92, 5.52, 9.45], "Zr88": [8.14, 9.26, 0.3], "Zr89": [8.09, 9.03, 5.37], "Zr90": [9.41, 3.56, 3.41], "Zr91": [4.7, 10.61, 1.38], "Zr92": [6.38, 8.25, 8.31], "Zr93": [7.22, 0.53, 8.55], "Zr94": [1.25, 6.65, 9.27], "Zr95": [5.25, 2.88, 7.09], "Zr96": [7.05, 5.39, 6.02], "Zr97": [2.51, 9.1, 3.61], "Zr98": [10.63, 8.91, 2.32], "Zr99": [10.33, 5.08, 0.46], "Zr100": [10.6, 0.93, 4.9], "Zr101": [3.9, 0.38, 9.58], "Zr102": [9.94, 3.18, 7.4], "Zr103": [0.9, 9.53, 11.03], "Zr104": [3.56, 7.54, 0.77], "Zr105": [1.12, 0.43, 8.23], "Zr106": [6.09, 3.96, 3.24], "Zr107": [1.28, 5.77, 3.23], "Zr108": [3.61, 1.68, 3.81], "Br109": [0.31, 3.69, 5.05]}}, "gap_in_hse06_ev": 5.35, "gap_in_r2scan_ev": 4.2, "levels": [{"charges": "+1/0", "above_valence_edge_in_hse06_ev": 3.11, "below_conduction_edge_in_hse06_ev": 2.24, "above_valence_edge_in_r2scan_ev": 2.13}, {"charges": "0/−1", "above_valence_edge_in_hse06_ev": 1.26, "below_conduction_edge_in_hse06_ev": 4.09, "above_valence_edge_in_r2scan_ev": 0.61}, {"charges": "+1/−1", "above_valence_edge_in_hse06_ev": 2.18, "below_conduction_edge_in_hse06_ev": 3.17, "above_valence_edge_in_r2scan_ev": 1.37}], "vertical_levels": [{"from_charge": "0", "to_charge": "−1", "above_valence_edge_in_hse06_ev": 2.7, "below_conduction_edge_in_hse06_ev": 2.65}], "u_by_charge_in_hse06_ev": {"0": -1.85}, "states_in_hse06": [{"charge": "+1", "unpaired_electrons": 0, "carriers": "on or beside the defect", "lowest_of_the_charges_tried_at_fermi_levels": "below 2.18 eV", "formation_energy_in_r2scan_ev": 2.41, "correction_included_in_hse06_ev": 0.31, "bonds_of_the_added_Br": "O at 1.83, O at 2.17, Zr at 2.80, Zr at 3.25 Å", "new_bonds_between_anions": ["O66–Br109 at 1.83 Å"], "unpaired_electrons_tried_in_either_method": [0, 2], "starts": {"HSE06": 1, "r²SCAN": 24}, "largest_force_ev_per_angstrom": 0.02, "relaxed_positions_of_atoms_that_moved_over_0.15_angstrom": {"O1": [0.73, 4.38, 7.48], "O3": [8.83, 1.59, 8.38], "O5": [4.04, 3.46, 3.31], "O6": [9.14, 3.99, 9.42], "O10": [7.57, 1.45, 10.63], "O11": [7.95, 4.56, 4.03], "O16": [0.29, 2.34, 9.36], "O20": [5.94, 3.57, 5.22], "O23": [7.53, 7.0, 4.76], "O25": [3.56, 10.36, 4.79], "O26": [0.24, 10.27, 6.84], "O27": [3.13, 10.62, 7.83], "O31": [2.5, 2.35, 8.26], "O32": [1.68, 2.07, 4.59], "O34": [0.39, 1.96, 6.71], "O35": [5.34, 6.04, 5.4], "O37": [10.37, 1.86, 3.11], "O41": [8.74, 6.2, 10.9], "O42": [6.78, 9.3, 3.85], "O44": [2.17, 11.07, 10.18], "O45": [7.47, 2.28, 2.61], "O48": [8.52, 4.96, 1.63], "O53": [5.3, 0.82, 3.03], "O54": [9.19, 5.17, 6.93], "O56": [10.11, 7.06, 8.6], "O57": [9.86, 3.03, 0.6], "O61": [6.64, 10.22, 1.16], "O64": [8.97, 10.71, 4.53], "O66": [7.89, 3.17, 6.64], "O68": [3.59, 7.66, 4.83], "O71": [5.55, 1.77, 9.0], "Zr75": [2.11, 3.21, 6.37], "Zr77": [9.61, 1.78, 10.42], "Zr78": [2.11, 3.63, 9.86], "Zr82": [8.67, 6.46, 3.11], "Zr84": [7.37, 0.19, 2.86], "Zr86": [8.27, 5.77, 8.99], "Zr89": [8.18, 8.88, 5.38], "Zr90": [9.1, 3.31, 2.76], "Zr95": [5.42, 2.91, 6.99], "Zr96": [7.21, 5.23, 5.96], "Zr100": [10.86, 0.85, 4.87], "Zr101": [3.95, 0.18, 9.72], "Zr102": [9.83, 3.32, 7.69], "Zr105": [1.11, 0.63, 8.29], "Zr106": [5.9, 4.03, 3.14], "Br109": [-2.56, 1.63, 5.62]}}, {"charge": "0", "unpaired_electrons": 1, "carriers": "on or beside the defect", "formation_energy_in_r2scan_ev": 4.54, "bonds_of_the_added_Br": "Zr at 2.73, Zr at 2.90, Zr at 2.94 Å", "atoms_with_most_spin": [{"atom": "O20", "spin": 0.67, "from_the_added_atom_angstrom": 2.5, "bonds": "Zr at 2.18, Zr at 2.19, Zr at 2.44 Å"}, {"atom": "Br109", "spin": 0.22}], "other_minima": [{"uncorrected_energy_over_this_in_hse06_ev": -0.44, "unpaired_electrons": 1, "carriers": "some trapped elsewhere in the film"}], "unpaired_electrons_tried_in_either_method": [1], "starts": {"HSE06": 2, "r²SCAN": 30}, "largest_force_ev_per_angstrom": 0.038, "relaxed_positions_of_atoms_that_moved_over_0.15_angstrom": {"O1": [0.74, 4.41, 7.43], "O3": [8.82, 1.72, 8.33], "O5": [4.17, 3.42, 3.47], "O6": [9.49, 4.11, 9.66], "O8": [1.04, 7.45, 3.97], "O10": [7.56, 1.56, 10.55], "O11": [7.75, 4.7, 4.08], "O12": [6.65, 4.61, 10.26], "O15": [2.0, 7.64, 10.84], "O17": [1.89, 2.82, 0.13], "O18": [6.01, 3.94, 1.13], "O19": [1.52, 4.89, 4.94], "O20": [6.1, 3.45, 5.52], "O22": [4.62, 7.34, 8.15], "O24": [0.8, 10.0, 3.8], "O25": [3.57, 10.29, 4.76], "O26": [0.24, 10.24, 6.79], "O27": [3.14, 10.62, 7.81], "O28": [3.57, 4.27, 6.37], "O31": [2.74, 2.48, 8.15], "O32": [1.6, 1.99, 4.43], "O34": [0.32, 1.93, 6.65], "O35": [5.38, 5.97, 5.35], "O36": [10.07, 5.45, 3.93], "O41": [8.71, 6.16, 11.0], "O42": [6.8, 9.33, 3.8], "O43": [2.91, 5.5, 8.9], "O44": [2.17, 11.03, 10.12], "O45": [7.49, 2.41, 2.77], "O47": [0.86, 5.19, 10.48], "O49": [1.07, 8.79, 8.93], "O51": [1.72, 6.86, 7.02], "O52": [5.42, 4.88, 7.74], "O53": [5.32, 0.83, 3.07], "O54": [9.38, 5.21, 6.47], "O55": [10.65, 6.68, 1.66], "O56": [10.09, 7.06, 8.67], "O57": [9.84, 2.93, 0.56], "O58": [6.05, 1.06, 6.81], "O59": [9.32, 8.23, 3.6], "O60": [0.43, 3.93, 2.16], "O64": [8.94, 10.68, 4.58], "O66": [7.77, 4.16, 7.83], "O67": [4.16, 3.8, 10.25], "O68": [3.63, 7.63, 4.98], "O71": [5.43, 1.84, 9.05], "Zr75": [1.91, 3.23, 6.14], "Zr76": [3.74, 6.25, 6.63], "Zr78": [2.12, 3.62, 9.8], "Zr83": [0.1, 6.07, 5.96], "Zr86": [8.26, 5.74, 9.08], "Zr87": [4.87, 5.66, 9.52], "Zr90": [9.25, 3.54, 3.0], "Zr94": [1.28, 6.73, 9.12], "Zr95": [4.91, 2.89, 7.26], "Zr96": [7.22, 5.23, 6.12], "Zr97": [2.53, 8.84, 3.73], "Zr98": [10.66, 8.75, 2.23], "Zr99": [10.28, 4.94, 0.18], "Zr100": [10.73, 0.78, 4.8], "Zr101": [3.95, 0.16, 9.76], "Zr102": [9.81, 3.47, 7.65], "Zr105": [1.1, 0.6, 8.19], "Zr107": [1.2, 5.61, 3.03], "Br109": [-2.44, 2.28, 5.65]}}, {"charge": "−1", "unpaired_electrons": 0, "lowest_of_the_charges_tried_at_fermi_levels": "above 2.18 eV", "formation_energy_in_r2scan_ev": 5.14, "correction_included_in_hse06_ev": -0.12, "bonds_of_the_added_Br": "Zr at 2.67, Zr at 2.69, Zr at 2.77 Å", "other_minima": [{"uncorrected_energy_over_this_in_hse06_ev": 0.14, "unpaired_electrons": 0}], "unpaired_electrons_tried_in_either_method": [0], "starts": {"HSE06": 2, "r²SCAN": 15}, "largest_force_ev_per_angstrom": 0.016, "relaxed_positions_of_atoms_that_moved_over_0.15_angstrom": {"O1": [0.74, 4.42, 7.45], "O3": [8.83, 1.71, 8.32], "O5": [4.15, 3.42, 3.44], "O6": [9.45, 4.13, 9.64], "O8": [1.05, 7.47, 3.94], "O10": [7.56, 1.57, 10.55], "O12": [6.64, 4.62, 10.26], "O17": [1.91, 2.83, 0.14], "O19": [1.55, 4.89, 4.97], "O20": [6.06, 3.56, 5.46], "O22": [4.58, 7.4, 8.19], "O24": [0.79, 10.01, 3.8], "O25": [3.59, 10.33, 4.77], "O26": [0.26, 10.25, 6.8], "O27": [3.16, 10.62, 7.81], "O28": [3.57, 4.3, 6.49], "O31": [2.62, 2.41, 8.22], "O32": [1.62, 1.99, 4.49], "O34": [0.4, 1.92, 6.72], "O35": [5.36, 6.08, 5.43], "O36": [10.09, 5.47, 3.97], "O41": [8.68, 6.16, 10.99], "O43": [2.9, 5.51, 8.93], "O44": [2.17, 11.02, 10.15], "O45": [7.54, 2.4, 2.81], "O47": [0.84, 5.19, 10.49], "O49": [1.08, 8.79, 8.95], "O51": [1.7, 6.88, 7.04], "O52": [5.44, 4.98, 7.76], "O53": [5.33, 0.86, 3.06], "O54": [9.36, 5.24, 6.57], "O55": [10.65, 6.67, 1.67], "O56": [10.08, 7.08, 8.69], "O57": [9.87, 2.94, 0.54], "O59": [9.31, 8.22, 3.6], "O60": [0.44, 3.94, 2.18], "O64": [8.93, 10.66, 4.57], "O65": [4.8, 6.45, 11.52], "O66": [7.7, 4.09, 7.78], "O67": [4.15, 3.82, 10.27], "O68": [3.59, 7.67, 4.98], "O71": [5.47, 1.88, 9.0], "Zr75": [1.95, 3.22, 6.2], "Zr76": [3.73, 6.3, 6.67], "Zr78": [2.12, 3.62, 9.8], "Zr79": [5.85, 2.81, 10.9], "Zr83": [0.1, 6.05, 6.0], "Zr86": [8.21, 5.71, 9.05], "Zr87": [4.85, 5.68, 9.54], "Zr90": [9.3, 3.52, 3.01], "Zr94": [1.26, 6.73, 9.14], "Zr95": [5.13, 2.99, 7.08], "Zr96": [7.2, 5.23, 6.1], "Zr97": [2.53, 8.89, 3.74], "Zr98": [10.67, 8.76, 2.25], "Zr99": [10.26, 4.95, 0.19], "Zr100": [10.76, 0.82, 4.84], "Zr101": [3.95, 0.2, 9.74], "Zr102": [9.82, 3.46, 7.68], "Zr105": [1.12, 0.63, 8.23], "Zr107": [1.22, 5.61, 3.06], "Br109": [-2.15, 2.28, 5.6]}}]}